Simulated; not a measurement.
{"series": "2 F, at the vacancy that O143 leaves in a stack of SiO₂ on relaxed Si₀.₇₅Ge₀.₂₅(001), and in stacks of the same bonding, by the channel's share of Ge", "what_changes": "the channel's share of Ge", "about": "These values are gathered from the members' own records, and the series may have further members that aren't given here. A pair of members is compared in the methods that have both. The methods disagree on it if two put it in opposite orders, each by more than any stated margin, and it's otherwise too close to tell if one is within that margin. Signs are counted likewise. A percentage is null where the mean size is within the margin. Agreement between methods doesn't show that they're right.", "quantities": [{"quantity": "the binding energy against the free atoms or radicals, in eV, with the Fermi level at mid-gap in the material that each member names", "methods_and_checks": [{"for": ["50%: a vacancy of O, with Si₀.₅Ge₀.₅"], "about": "Plane-wave PAW DFT, with waves that fade out about a cutoff of 510 eV and end at 561, the one k-point (¼, ¼, ¼) and 0.01 eV of Gaussian smearing. The meta-GGA r²SCAN and the screened hybrid HSE06 each relaxed all the atoms, at a fixed lattice. The learned potential PET-MAD proposed the forms. Each defect is in its lowest held charge, and a group such as OH is whole unless a note says otherwise. A layer's band edges are calculated apart, in the same functional on a k-mesh, and lined up by the potential at its inner atoms. They are the bulk material's, and lack a thin layer's confinement, though a monolayer's are those of the lone sheet. A crystal's have r²SCAN's shift from spin–orbit coupling, which nothing else has, and a glass's lie in the tails of its bands. Against 10 measured activation energies of H₂'s reaction with dangling bonds and of the H's loss, with zero-point terms, HSE06 was 0.35 eV off on average (16% of their size). That missed our marks, but beat predicting no change between like cases. The others' mean misses were: HISS 0.36 eV (17%), r²SCAN 0.39 eV (18%). At the Si and Ge of a channel, its barriers counted from H₂ in the gas were on average 0.33 eV too low (21%), and its energies to free an H atom 0.48 eV too high (18%). Some of the measured barriers count from H₂ dissolved in the oxide, which could move that first error by 0.1 eV (6%) either way. Those are all in Si, SiGe, SiC or SiO₂, and no other material's, passivant's or step's energy was checked. r²SCAN's anharmonic X–H stretches were on average 2.6% from 12 measured ones, some of them on free surfaces. That failed our check, as it did no better between like cases than predicting no change. Against 10 measured levels of dangling bonds at Si and SiC under SiO₂, HSE06 was 0.58 eV off on average (28% of the gap). That failed our check, as it did no better between like cases than predicting no change. On Si its +1/0 levels were on average 0.31 eV too low (28%), and its 0/−1 levels 0.13 eV too high (12%). On SiC those of a C adatom over a second-layer C, which may not be the measured centre, were 2.01 eV too high (62%). Against 46 measured levels of main-group defects in bulk crystals, placed in the middle of such stacks' channels, HSE06 gave a value for 43, and was 0.13 eV off on average (7% of the gap). That missed our marks, but beat predicting no change between like cases. Against 24 measured levels of transition metals placed likewise, HSE06 was 0.18 eV off on average (13% of the gap). That passed our check. Against 9 measured levels in insulators, which are less surely assigned, HSE06 gave a value for 7, and was 0.54 eV off on average (8% of the insulator's calculated gap), mostly too low. That missed our marks, but beat predicting no change between like cases. Against 36 measured valence offsets at insulators, HSE06 was 0.73 eV off on average (36% of their size), mostly too low. That missed our marks, but beat predicting no change between like cases. HSE06's isotropic hyperfine couplings were a median of 22% from 9 measured ones. That missed our marks, but beat predicting no change between like cases. For SiO₂ on relaxed Si₀.₅Ge₀.₅(001), the HSE06 barrier for electrons from Si₀.₅Ge₀.₅ into amorphous SiO₂, as a mean over its interfaces, is 0.82 eV (27%) under one laboratory's measurement. "}, {"for": ["75%: a vacancy of O, with Si₀.₂₅Ge₀.₇₅"], "about": "Plane-wave PAW DFT, with waves that fade out about a cutoff of 510 eV and end at 561, the one k-point (¼, ¼, ¼) and 0.01 eV of Gaussian smearing. The meta-GGA r²SCAN and the screened hybrid HSE06 each relaxed all the atoms, at a fixed lattice. The learned potential PET-MAD proposed the forms. Each defect is in its lowest held charge, and a group such as OH is whole unless a note says otherwise. A layer's band edges are calculated apart, in the same functional on a k-mesh, and lined up by the potential at its inner atoms. They are the bulk material's, and lack a thin layer's confinement, though a monolayer's are those of the lone sheet. A crystal's have r²SCAN's shift from spin–orbit coupling, which nothing else has, and a glass's lie in the tails of its bands. Against 10 measured activation energies of H₂'s reaction with dangling bonds and of the H's loss, with zero-point terms, HSE06 was 0.35 eV off on average (16% of their size). That missed our marks, but beat predicting no change between like cases. The others' mean misses were: HISS 0.36 eV (17%), r²SCAN 0.39 eV (18%). At the Si and Ge of a channel, its barriers counted from H₂ in the gas were on average 0.33 eV too low (21%), and its energies to free an H atom 0.48 eV too high (18%). Some of the measured barriers count from H₂ dissolved in the oxide, which could move that first error by 0.1 eV (6%) either way. Those are all in Si, SiGe, SiC or SiO₂, and no other material's, passivant's or step's energy was checked. r²SCAN's anharmonic X–H stretches were on average 2.6% from 12 measured ones, some of them on free surfaces. That failed our check, as it did no better between like cases than predicting no change. Against 10 measured levels of dangling bonds at Si and SiC under SiO₂, HSE06 was 0.58 eV off on average (28% of the gap). That failed our check, as it did no better between like cases than predicting no change. On Si its +1/0 levels were on average 0.31 eV too low (28%), and its 0/−1 levels 0.13 eV too high (12%). On SiC those of a C adatom over a second-layer C, which may not be the measured centre, were 2.01 eV too high (62%). Against 46 measured levels of main-group defects in bulk crystals, placed in the middle of such stacks' channels, HSE06 gave a value for 43, and was 0.13 eV off on average (7% of the gap). That missed our marks, but beat predicting no change between like cases. Against 24 measured levels of transition metals placed likewise, HSE06 was 0.18 eV off on average (13% of the gap). That passed our check. Against 9 measured levels in insulators, which are less surely assigned, HSE06 gave a value for 7, and was 0.54 eV off on average (8% of the insulator's calculated gap), mostly too low. That missed our marks, but beat predicting no change between like cases. Against 36 measured valence offsets at insulators, HSE06 was 0.73 eV off on average (36% of their size), mostly too low. That missed our marks, but beat predicting no change between like cases. HSE06's isotropic hyperfine couplings were a median of 22% from 9 measured ones. That missed our marks, but beat predicting no change between like cases. For SiO₂ on relaxed Si₀.₂₅Ge₀.₇₅(001), the HSE06 barrier for electrons from Si₀.₂₅Ge₀.₇₅ into amorphous SiO₂, as a mean over its interfaces, is 0.81 eV (26%) under one laboratory's measurement. On SiO₂ on relaxed Si₀.₂₅Ge₀.₇₅(001): The alloy's order has two planes of pure Ge and two of half Ge in turn, which a trend with depth will follow."}], "members": [{"member": "50%: a vacancy of O, with Si₀.₅Ge₀.₅", "HSE06": 9.6, "HISS": 9.85, "r²SCAN": 10.03}, {"member": "75%: a vacancy of O, with Si₀.₂₅Ge₀.₇₅", "HSE06": 9.66, "HISS": 9.92, "r²SCAN": 10.1}], "agreement": {"margin": 0.05, "all methods": {"on_each_member's_sign": {"agree": 2, "disagree": 0}, "on_each_pair's_order": {"agree": 1, "disagree": 0}}, "HISS against HSE06": {"on_each_member's_sign": {"agree": 2, "disagree": 0}, "on_each_pair's_order": {"agree": 1, "disagree": 0}, "mean_difference": 0.255, "mean_absolute_difference_as_percent_of_the_mean_size": 2.6, "mean_absolute_difference_in_changes_between_members_as_percent_of_their_mean_size": 16.7}, "r²SCAN against HSE06": {"on_each_member's_sign": {"agree": 2, "disagree": 0}, "on_each_pair's_order": {"agree": 1, "disagree": 0}, "mean_difference": 0.435, "mean_absolute_difference_as_percent_of_the_mean_size": 4.5, "mean_absolute_difference_in_changes_between_members_as_percent_of_their_mean_size": 16.7}}}, {"quantity": "the energy that passivation takes up, in eV, with atoms exchanged with their elements and the Fermi level at mid-gap in the material that each member names", "methods_and_checks": [{"for": ["50%: a vacancy of O, with Si₀.₅Ge₀.₅"], "about": "Plane-wave PAW DFT, with waves that fade out about a cutoff of 510 eV and end at 561, the one k-point (¼, ¼, ¼) and 0.01 eV of Gaussian smearing. The meta-GGA r²SCAN and the screened hybrid HSE06 each relaxed all the atoms, at a fixed lattice. The learned potential PET-MAD proposed the forms. Each defect is in its lowest held charge, and a group such as OH is whole unless a note says otherwise. A layer's band edges are calculated apart, in the same functional on a k-mesh, and lined up by the potential at its inner atoms. They are the bulk material's, and lack a thin layer's confinement, though a monolayer's are those of the lone sheet. A crystal's have r²SCAN's shift from spin–orbit coupling, which nothing else has, and a glass's lie in the tails of its bands. Against 10 measured activation energies of H₂'s reaction with dangling bonds and of the H's loss, with zero-point terms, HSE06 was 0.35 eV off on average (16% of their size). That missed our marks, but beat predicting no change between like cases. The others' mean misses were: HISS 0.36 eV (17%), r²SCAN 0.39 eV (18%). At the Si and Ge of a channel, its barriers counted from H₂ in the gas were on average 0.33 eV too low (21%), and its energies to free an H atom 0.48 eV too high (18%). Some of the measured barriers count from H₂ dissolved in the oxide, which could move that first error by 0.1 eV (6%) either way. Those are all in Si, SiGe, SiC or SiO₂, and no other material's, passivant's or step's energy was checked. r²SCAN's anharmonic X–H stretches were on average 2.6% from 12 measured ones, some of them on free surfaces. That failed our check, as it did no better between like cases than predicting no change. Against 10 measured levels of dangling bonds at Si and SiC under SiO₂, HSE06 was 0.58 eV off on average (28% of the gap). That failed our check, as it did no better between like cases than predicting no change. On Si its +1/0 levels were on average 0.31 eV too low (28%), and its 0/−1 levels 0.13 eV too high (12%). On SiC those of a C adatom over a second-layer C, which may not be the measured centre, were 2.01 eV too high (62%). Against 46 measured levels of main-group defects in bulk crystals, placed in the middle of such stacks' channels, HSE06 gave a value for 43, and was 0.13 eV off on average (7% of the gap). That missed our marks, but beat predicting no change between like cases. Against 24 measured levels of transition metals placed likewise, HSE06 was 0.18 eV off on average (13% of the gap). That passed our check. Against 9 measured levels in insulators, which are less surely assigned, HSE06 gave a value for 7, and was 0.54 eV off on average (8% of the insulator's calculated gap), mostly too low. That missed our marks, but beat predicting no change between like cases. Against 36 measured valence offsets at insulators, HSE06 was 0.73 eV off on average (36% of their size), mostly too low. That missed our marks, but beat predicting no change between like cases. HSE06's isotropic hyperfine couplings were a median of 22% from 9 measured ones. That missed our marks, but beat predicting no change between like cases. For SiO₂ on relaxed Si₀.₅Ge₀.₅(001), the HSE06 barrier for electrons from Si₀.₅Ge₀.₅ into amorphous SiO₂, as a mean over its interfaces, is 0.82 eV (27%) under one laboratory's measurement. "}, {"for": ["75%: a vacancy of O, with Si₀.₂₅Ge₀.₇₅"], "about": "Plane-wave PAW DFT, with waves that fade out about a cutoff of 510 eV and end at 561, the one k-point (¼, ¼, ¼) and 0.01 eV of Gaussian smearing. The meta-GGA r²SCAN and the screened hybrid HSE06 each relaxed all the atoms, at a fixed lattice. The learned potential PET-MAD proposed the forms. Each defect is in its lowest held charge, and a group such as OH is whole unless a note says otherwise. A layer's band edges are calculated apart, in the same functional on a k-mesh, and lined up by the potential at its inner atoms. They are the bulk material's, and lack a thin layer's confinement, though a monolayer's are those of the lone sheet. A crystal's have r²SCAN's shift from spin–orbit coupling, which nothing else has, and a glass's lie in the tails of its bands. Against 10 measured activation energies of H₂'s reaction with dangling bonds and of the H's loss, with zero-point terms, HSE06 was 0.35 eV off on average (16% of their size). That missed our marks, but beat predicting no change between like cases. The others' mean misses were: HISS 0.36 eV (17%), r²SCAN 0.39 eV (18%). At the Si and Ge of a channel, its barriers counted from H₂ in the gas were on average 0.33 eV too low (21%), and its energies to free an H atom 0.48 eV too high (18%). Some of the measured barriers count from H₂ dissolved in the oxide, which could move that first error by 0.1 eV (6%) either way. Those are all in Si, SiGe, SiC or SiO₂, and no other material's, passivant's or step's energy was checked. r²SCAN's anharmonic X–H stretches were on average 2.6% from 12 measured ones, some of them on free surfaces. That failed our check, as it did no better between like cases than predicting no change. Against 10 measured levels of dangling bonds at Si and SiC under SiO₂, HSE06 was 0.58 eV off on average (28% of the gap). That failed our check, as it did no better between like cases than predicting no change. On Si its +1/0 levels were on average 0.31 eV too low (28%), and its 0/−1 levels 0.13 eV too high (12%). On SiC those of a C adatom over a second-layer C, which may not be the measured centre, were 2.01 eV too high (62%). Against 46 measured levels of main-group defects in bulk crystals, placed in the middle of such stacks' channels, HSE06 gave a value for 43, and was 0.13 eV off on average (7% of the gap). That missed our marks, but beat predicting no change between like cases. Against 24 measured levels of transition metals placed likewise, HSE06 was 0.18 eV off on average (13% of the gap). That passed our check. Against 9 measured levels in insulators, which are less surely assigned, HSE06 gave a value for 7, and was 0.54 eV off on average (8% of the insulator's calculated gap), mostly too low. That missed our marks, but beat predicting no change between like cases. Against 36 measured valence offsets at insulators, HSE06 was 0.73 eV off on average (36% of their size), mostly too low. That missed our marks, but beat predicting no change between like cases. HSE06's isotropic hyperfine couplings were a median of 22% from 9 measured ones. That missed our marks, but beat predicting no change between like cases. For SiO₂ on relaxed Si₀.₂₅Ge₀.₇₅(001), the HSE06 barrier for electrons from Si₀.₂₅Ge₀.₇₅ into amorphous SiO₂, as a mean over its interfaces, is 0.81 eV (26%) under one laboratory's measurement. On SiO₂ on relaxed Si₀.₂₅Ge₀.₇₅(001): The alloy's order has two planes of pure Ge and two of half Ge in turn, which a trend with depth will follow."}], "members": [{"member": "50%: a vacancy of O, with Si₀.₅Ge₀.₅", "HSE06": -8.04, "HISS": -8.55, "r²SCAN": -8.32}, {"member": "75%: a vacancy of O, with Si₀.₂₅Ge₀.₇₅", "HSE06": -8.11, "HISS": -8.63, "r²SCAN": -8.39}], "agreement": {"margin": 0.05, "all methods": {"on_each_member's_sign": {"agree": 2, "disagree": 0}, "on_each_pair's_order": {"agree": 1, "disagree": 0}}, "HISS against HSE06": {"on_each_member's_sign": {"agree": 2, "disagree": 0}, "on_each_pair's_order": {"agree": 1, "disagree": 0}, "mean_difference": -0.515, "mean_absolute_difference_as_percent_of_the_mean_size": 6.4, "mean_absolute_difference_in_changes_between_members_as_percent_of_their_mean_size": 14.3}, "r²SCAN against HSE06": {"on_each_member's_sign": {"agree": 2, "disagree": 0}, "on_each_pair's_order": {"agree": 1, "disagree": 0}, "mean_difference": -0.28, "mean_absolute_difference_as_percent_of_the_mean_size": 3.5, "mean_absolute_difference_in_changes_between_members_as_percent_of_their_mean_size": 0.0}}}]}